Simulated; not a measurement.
{"formula": "Sc2CrC3", "space_group": "Pbam", "property": "a calculation that gave no result", "of": {"calculation": "magnetocrystalline anisotropy", "settings": {"functional": "r2SCAN", "self-consistent": false}}, "method": {"name": "magnetocrystalline anisotropy, for the crystal as relaxed in r²SCAN", "program": "dft"}, "notes": ["The remaining notes are on the crystal's structure and ground state.", "r²SCAN can give a metal moments that are too large, or that the real one lacks, and can choose the wrong order."], "structure": {"cell": {"a": 5.771, "b": 14.095, "c": 3.284}, "sites": [["Sc", "2a", 0, 0, 0], ["Sc", "2d", 0, 0.5, 0.5], ["Sc", "4g", 0.1242, 0.3129, 0], ["Cr", "4h", 0.2013, 0.1539, 0.5], ["C", "4g", 0.1819, 0.5919, 0], ["C", "4h", 0.1053, 0.7784, 0.5], ["C", "4h", 0.1376, 0.8825, 0.5]], "relaxed_in": "r²SCAN", "starting_structure": "a measured one from the Crystallography Open Database"}, "ground_state": {"method": "r²SCAN", "program": "dft", "energy_above_hull_meV_per_atom": 0, "magnetic_order": "ferromagnetic"}, "notes_on_the_results": {"notes": ["The anisotropy is not settled, since the spins' response to spin–orbit coupling comes out unstable. An unstable response may be the method's fault, or the calculated collinear order may be no minimum."]}, "run_times": {"this_calculation": ["r²SCAN single point with force-theorem magnetic anisotropy, stopped by an error, 3 runs (24 atoms, 231 k-points, spin-polarised): 89 s to 3.6 min each on 16 vCPUs (AMD EPYC), summing to 6.7 min."]}}